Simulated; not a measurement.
{"formula": "V4AuZnC2", "space_group": "P-6m2", "property": "relaxed structure and formation energy", "method": {"name": "r²SCAN", "program": "dft", "known_error": "On alloys and other crystals with few anions or none in our tests, it missed measured formation enthalpies by 0.05 eV per atom and volumes by 1.5% on average. Its competing phases and elements may have used any of our builds. Put on one zero, their energies agreed within 0.13 meV per atom in nine of ten, but about one magnetic run in fifty ended in another state."}, "notes": ["A learned potential took the relaxation's first steps, and DFT finished it. No distortion of lower symmetry was looked for, except any that an order of spins or orbitals brings, so the crystal may be unstable against one.", "The values with spin–orbit coupling rest on a further run, with no atom moved. All the others leave it out.", "The hull is built from a list of measured and predicted phases of these elements, in the same method. Most of those were relaxed by a learned potential and then loosely by DFT, which in a few left the potential's cell as it was.", "In our tests the cohesive energies of 22 transition metals missed by 0.4 eV per atom on average, and a compound carries its elements' errors in proportion.", "The states at the Fermi level are averaged over about 0.1 eV.", "A label such as V1 counts that element's sites, in the structure's order.", "Our list of phases has no other structure of this formula, so none was compared."], "structure": {"cell": {"a": 2.915, "c": 13.144}, "sites": [["V", "2g", 0, 0, 0.3359], ["V", "2h", "1/3", "2/3", 0.1717], ["Au", "1a", 0, 0, 0], ["Zn", "1d", "1/3", "2/3", 0.5], ["C", "2i", "2/3", "1/3", 0.2543]], "relaxed_in": "r²SCAN", "before_relaxation": {"source": "a calculated one from the Open Quantum Materials Database", "space_group": "P-6m2", "cell": {"a": 2.931, "c": 13.21}, "sites": [["V", "2g", 0, 0, 0.3349], ["V", "2h", "1/3", "2/3", 0.1716], ["Au", "1a", 0, 0, 0], ["Zn", "1d", "1/3", "2/3", 0.5], ["C", "2i", "2/3", "1/3", 0.2539]]}}, "values": {"formation_energy_eV_per_atom": -0.436, "energy_above_hull_meV_per_atom": 51, "cohesive_energy_eV_per_atom": 5.29, "band_gap_eV": 0.0, "states_at_fermi_level_per_eV_per_atom": 0.45, "unenhanced_sommerfeld_coefficient_mJ_per_K2_per_mol_of_atoms": 1.07, "density_g_per_cm3": 8.42, "volume_Å3_per_atom": 12.09, "magnetic_order": "none", "formation_energy_with_spin_orbit_eV_per_atom": -0.445, "band_gap_with_spin_orbit_eV": 0.0, "states_at_fermi_level_with_spin_orbit_per_eV_per_atom": 0.46, "dimensions_of_bonding": 3, "is_polar": false, "nearest_neighbours_Å": {"V–C": 2.0, "V–Zn": 2.74, "V–Au": 2.82}, "neighbours": {"V1": "3 C at 2.00 Å, 3 Zn at 2.74 Å and 9 V (3 at 2.74 and 6 at 2.91 Å)", "V2": "3 C at 2.00 Å, 9 V (3 at 2.74 and 6 at 2.91 Å) and 3 Au at 2.82 Å", "Au": "6 V at 2.82 Å and 6 Au at 2.91 Å [anticuboctahedron]", "Zn": "6 V at 2.74 Å and 6 Zn at 2.91 Å [anticuboctahedron]", "C": "6 V at 2.00 Å [CV₆ octahedron, angles 86 to 94°]"}, "lowest_mixture_of_other_formulas": [{"formula": "V2C", "space_group": "Pnma", "share_of_atoms": 0.75, "formation_energy_eV_per_atom": -0.572, "structure_is_by_analogy": true}, {"formula": "AuZn", "space_group": "P2_13", "share_of_atoms": 0.25, "formation_energy_eV_per_atom": -0.232, "structure_is_by_analogy": true}], "energy_above_that_mixture_meV_per_atom": 51}, "notes_on_the_results": {"notes": ["Through its 3 C, each V shares edges with 3 V, and corners with 9 V (V–C–V 93 to 180°). That count leaves out Au and Zn.", "The formation energy is relative to bcc V, fcc Au, hcp Zn and graphite.", "The V₂C in the mixture lies 9 meV per atom below a measured form, which is in space group Pbcn (COD 1533881).", "The AuZn in the mixture lies 10 meV per atom below a measured form, which is in space group Pm-3m (COD 1510322).", "No lower state came from starting with parallel or opposed spins."]}, "run_times": {"relaxation_and_ground_state": ["The learned potential PET-OMat, first guess at the structure, which DFT may not use (8 atoms): 8 s on 4 vCPUs (Intel Xeon).", "r²SCAN single point, 10 runs (8 atoms): from 8 s (432 k-points, light settings) to 27 s (1,156 k-points) on 4 vCPUs, summing to 2.5 min.", "r²SCAN single point, 2 runs (16 atoms, 288 k-points, spin-polarised, light settings): 23 to 31 s each on 16 vCPUs (AMD EPYC).", "r²SCAN relaxation (8 atoms, 507 k-points, 5 steps): 17 s on 4 vCPUs (AMD EPYC).", "r²SCAN single point with band energies (8 atoms, 588 k-points, bands at 174 k-points): 20 s on 4 vCPUs (AMD EPYC).", "r²SCAN single point with density of states (8 atoms, 300 k-points, 2,400-point k-mesh for the density of states): 23 s on 4 vCPUs (AMD EPYC).", "r²SCAN+SOC single point with density of states (8 atoms, 300 k-points, 2,400-point k-mesh for the density of states): 20 s on 16 vCPUs (AMD EPYC).", "Together these used 34 vCPU-minutes."]}}